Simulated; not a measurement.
{"formula": "Tl2Mn(SO4)2·6H2O", "space_group": "P2_1/c", "property": "dielectric response", "method": {"name": "r²SCAN+U+rVV10 (U = 1.7 eV on Mn) finite displacements for the vibrations and the Born charges, by forces and Berry phases, and HSE06 perturbation theory for the electronic permittivity, at 0 K, in its magnetic order", "program": "dft", "known_error": "In our tests of this method on magnetic insulators in which HSE06 gave a value, most of them with a U, the electronic permittivity was typically 5% from the measured one (12 crystals, whose mean errors reached 10%), and the static one typically 7% (15, many measured at room temperature, whose mean errors reached 21%), but no tested crystal was molecular or hydrogen-bonded."}, "notes": ["Perturbation theory here doesn't take r²SCAN with spin, so the electronic permittivity is HSE06's, on the same structure.", "Harmonic stretches of bonds to H lie several per cent above the real ones.", "Any group that turns in the real crystal, and would add to the static permittivity, is held here in one orientation.", "The indices and the reflectance, at normal incidence, hold well below the gap and above the vibrations, and the polarisability is by Clausius and Mossotti's relation. A single permittivity is a mean over directions, and the single index and the reflectance follow from the mean electronic permittivity. The principal indices are listed lowest first, and the birefringence is their spread.", "Tensors have x along a and y in the plane of a and b, and a Born tensor is that of the atom at its site's listed position, with a row for each direction of the field. An element's sites are numbered in the structure's order.", "The listed frequencies are harmonic, at Γ and transverse, with each degenerate set given once. Stability away from Γ wasn't calculated.", "The values leave out spin–orbit coupling.", "The remaining notes are on the crystal's structure and ground state.", "In our tests on oxides of divalent Mn or Ni, the gap in r²SCAN with a U was mostly too narrow, by up to 1.8 eV.", "With spin–orbit coupling a gap in r²SCAN+U+rVV10 is usually too narrow, so it needn't be nearer the real one than the gap without.", "r²SCAN+U+rVV10 can choose the wrong magnetic order, or give one to a crystal that really has none."], "caution": "The crystal's structure or ground state is in some doubt; see the notes after the results.", "structure": {"cell": {"a": 6.144, "b": 12.361, "c": 9.17, "beta": 106.44}, "sites": [["Tl", "4e", 0.3549, 0.1528, 0.6433], ["Mn", "2a", 0, 0, 0], ["H", "4e", 0.007, 0.694, 0.6509], ["H", "4e", 0.0698, 0.6016, 0.7759], ["H", "4e", 0.0964, 0.1258, 0.2598], ["H", "4e", 0.328, 0.0936, 0.2277], ["H", "4e", 0.335, 0.6517, 0.5229], ["H", "4e", 0.3564, 0.5631, 0.4065], ["S", "4e", 0.2623, 0.6297, 0.087], ["O", "4e", 0.0284, 0.1192, 0.8269], ["O", "4e", 0.0469, 0.6724, 0.1087], ["O", "4e", 0.1692, 0.1136, 0.1789], ["O", "4e", 0.2156, 0.5607, 0.9503], ["O", "4e", 0.3175, 0.5736, 0.5021], ["O", "4e", 0.383, 0.5637, 0.2215], ["O", "4e", 0.4111, 0.7214, 0.0735]], "relaxed_in": "r²SCAN+U+rVV10 (U = 1.7 eV on Mn)", "starting_structure": "a calculated one from the Materials Project"}, "values": {"static_permittivity": 8.15, "electronic_permittivity": 2.58, "ionic_permittivity": 5.57, "refractive_index": 1.61, "principal_refractive_indices": [1.596, 1.609, 1.615], "birefringence": 0.019, "reflectance_below_the_gap": 0.054, "electronic_polarisability_Å3_per_formula_unit": 27.5, "static_permittivity_tensor": [[8.12, 0, -0.21], [0, 8.74, 0], [-0.21, 0, 7.58]], "electronic_permittivity_tensor": [[2.6, 0, -0.02], [0, 2.59, 0], [-0.02, 0, 2.56]], "born_charges_e": [{"site": "Tl", "mean": 1.71, "tensor": [[1.67, 0.04, -0.06], [0.03, 1.82, 0.12], [-0.12, 0.1, 1.63]]}, {"site": "Mn", "mean": 2.34, "tensor": [[2.15, -0.05, 0.03], [-0.15, 2.4, 0.01], [-0.02, -0.05, 2.47]]}, {"site": "H1", "mean": 0.64, "tensor": [[0.44, 0.33, -0.11], [0.18, 1.11, -0.29], [-0.1, -0.34, 0.37]]}, {"site": "H2", "mean": 0.68, "tensor": [[0.49, -0.1, 0.2], [-0.07, 0.3, -0.16], [0.24, -0.3, 1.26]]}, {"site": "H3", "mean": 0.61, "tensor": [[0.84, -0.16, -0.46], [-0.09, 0.38, 0.04], [-0.4, 0.09, 0.61]]}, {"site": "H4", "mean": 0.63, "tensor": [[1.08, -0.16, 0.26], [-0.07, 0.42, -0.05], [0.39, -0.1, 0.39]]}, {"site": "H5", "mean": 0.67, "tensor": [[0.3, 0.06, 0.07], [0.08, 1.28, 0.3], [0.06, 0.27, 0.44]]}, {"site": "H6", "mean": 0.64, "tensor": [[0.46, -0.1, -0.26], [-0.07, 0.33, 0], [-0.31, 0.07, 1.12]]}, {"site": "S", "mean": 3.53, "tensor": [[3.99, 0.02, -0.1], [-0.02, 3.53, -0.31], [0.16, -0.05, 3.07]]}, {"site": "O1", "mean": -1.31, "tensor": [[-1.15, -0.03, 0.26], [-0.06, -1.25, -0.05], [0.23, -0.1, -1.52]]}, {"site": "O2", "mean": -1.68, "tensor": [[-2.58, 0.53, 0.15], [0.52, -1.32, -0.09], [0.06, -0.12, -1.15]]}, {"site": "O3", "mean": -1.21, "tensor": [[-1.38, -0.04, 0], [-0.11, -1.2, -0.14], [-0.08, -0.13, -1.04]]}, {"site": "O4", "mean": -1.53, "tensor": [[-1.15, 0.02, 0.05], [0.01, -1.42, -0.37], [-0.07, -0.37, -2.04]]}, {"site": "O5", "mean": -1.21, "tensor": [[-1.11, -0.09, 0.03], [-0.14, -1.28, -0.18], [0.12, -0.25, -1.26]]}, {"site": "O6", "mean": -1.67, "tensor": [[-1.3, 0.11, -0.26], [0.17, -1.78, 0.55], [-0.33, 0.45, -1.95]]}, {"site": "O7", "mean": -1.66, "tensor": [[-1.69, -0.66, 0.2], [-0.54, -2.12, -0.02], [0.16, -0.03, -1.17]]}], "infrared_active_frequencies_cm-1": [26, 36, 39, 41, 47, 53, 58, 67, 79, 83, 84, 93, 105, 105, 112, 115, 130, 133, 135, 137, 137, 159, 160, 162, 163, 190, 192, 220, 223, 229, 239, 253, 262, 335, 342, 361, 365, 383, 385, 424, 426, 460, 461, 531, 535, 591, 592, 594, 599, 606, 606, 614, 620, 673, 680, 734, 751, 775, 790, 791, 806, 839, 853, 872, 872, 905, 910, 974, 974, 1062, 1063, 1086, 1090, 1119, 1125, 1629, 1630, 1643, 1645, 1668, 1670, 3250, 3253, 3324, 3324, 3358, 3359, 3373, 3377, 3446, 3450, 3468, 3475], "permittivity_that_each_adds": [0.12, 0.11, 0.11, 0.01, 0.35, 0.36, 0.97, 0.46, 0.11, 0.07, 0.28, 0.11, 0.01, 0.01, 0.31, 0.1, 0.18, 0.07, 0.1, 0.22, 0.05, 0.0, 0.06, 0.04, 0.04, 0.1, 0.01, 0.0, 0.11, 0.0, 0.03, 0.14, 0.02, 0.02, 0.04, 0.02, 0.03, 0.0, 0.04, 0.0, 0.0, 0.01, 0.0, 0.02, 0.02, 0.02, 0.0, 0.01, 0.0, 0.01, 0.07, 0.01, 0.01, 0.03, 0.02, 0.01, 0.03, 0.0, 0.01, 0.03, 0.03, 0.01, 0.0, 0.0, 0.02, 0.0, 0.0, 0.0, 0.0, 0.01, 0.11, 0.07, 0.03, 0.03, 0.01, 0.0, 0.0, 0.0, 0.0, 0.0, 0.0, 0.02, 0.0, 0.01, 0.0, 0.01, 0.0, 0.01, 0.01, 0.02, 0.0, 0.01, 0.0], "other_optical_frequencies_cm-1": [29, 32, 33, 36, 42, 49, 66, 77, 83, 87, 89, 99, 105, 108, 121, 123, 126, 128, 150, 152, 168, 176, 181, 183, 221, 222, 240, 261, 274, 274, 302, 303, 317, 329, 371, 375, 431, 434, 457, 469, 581, 587, 594, 595, 604, 608, 614, 618, 624, 624, 669, 677, 737, 750, 783, 784, 790, 799, 841, 850, 865, 877, 900, 908, 975, 976, 1059, 1060, 1067, 1089, 1120, 1139, 1627, 1632, 1643, 1647, 1668, 1673, 3253, 3259, 3330, 3332, 3354, 3372, 3377, 3410, 3448, 3448, 3470, 3482], "highest_polar_longitudinal_frequency_cm-1": 3508}, "measured": ["Measured: refractive index 1.582 (single crystal, at 670.8 nm, least principal value).", "Measured: refractive index 1.5826 (single crystal, at 656.3 nm, least principal value).", "Measured: refractive index 1.5826 (schönite type, single crystal, at 656.3 nm, least principal value, 298 K, prism method).", "Measured: size of the birefringence 0.0223 (monoclinic Tutton's salt, single crystal, at 589 nm)."], "ground_state": {"method": "r²SCAN+U+rVV10", "program": "dft", "energy_above_hull_meV_per_atom": 0, "magnetic_order": "ferromagnetic", "kind_of_order_is_decided_in_this_method": false}, "notes_on_the_results": {"notes": ["Of the 5.57 that the ions add to the mean permittivity, 0.97 comes from the vibration at 58 cm⁻¹ (kinetic energy 43% Tl and 38% O) and 0.46 from that at 67 cm⁻¹ (45% Tl, 31% O and 14% Mn). The lowest vibration that adds 0.1 or more is at 26 cm⁻¹ (63% Tl and 23% O), and adds 0.12. The polar vibrations' mean frequency, weighted by what each adds and taken over inverse squares, is 68 cm⁻¹.", "The lowest optical vibration's kinetic energy is 63% Tl and 23% O, and the highest one's 94% H.", "The structure's symmetry forbids piezoelectricity.", "For comparison, the crystal was relaxed again and calculated wholly in PBEsol, with a U of 3.9 eV on Mn, without dispersion forces. Its volume there is 2.7% larger. Its gap on the k-mesh is then 3.76 eV. That gives a mean electronic permittivity of 2.76 and a static one of 9.93, with the lowest vibration at 24 cm⁻¹. That relaxation, and any run in PBEsol with phonons or Berry phases, count in this record's times, but not in its values.", "The remaining notes are on the crystal's structure and ground state.", "The crystal's strongest bonds, judged by their lengths, formed layers before its relaxation, and now form a three-dimensional network.", "The magnetic order is undecided, since the lowest states are too close to rank with confidence.", "The ground state's band edges weren't searched for again with spin–orbit coupling, so its gap with that may be too wide."]}, "run_times": {"this_property": ["r²SCAN+U+rVV10 finite-difference Γ-point phonons with their ground state (62 atoms, 12 k-points, spin-polarised): 56 min on 16 vCPUs (Intel Xeon).", "r²SCAN+U+rVV10 single point with Berry-phase polarisation, 94 runs (62 atoms, 24 k-points, spin-polarised): 29 to 93 s each on 16 vCPUs (Intel Xeon), summing to 90 min.", "HSE06 single point (62 atoms, 6 k-points, spin-polarised): 84 s on 16 vCPUs (Intel Xeon).", "HSE06 DFPT permittivity and Born charges with their ground state (62 atoms, 6 k-points, further k-points of its own for the field's response, spin-polarised): 11 min on 32 vCPUs (Intel Xeon).", "PBEsol+U single point (62 atoms, 12 k-points, spin-polarised): 14 s on 16 vCPUs (Intel Xeon).", "PBEsol+U relaxation, 2 runs (62 atoms, spin-polarised): 63 s (12 k-points, 10 steps) and 73 s (63 k-points, 2 steps) on 16 vCPUs (Intel Xeon).", "PBEsol+U single point with band energies, 3 runs (62 atoms, 63 k-points, spin-polarised): from 64 s (bands at 17 k-points) to 2.7 min (bands at 71 k-points) on 16 vCPUs (Intel Xeon), summing to 4.8 min.", "PBEsol+U DFPT Γ-point phonons, permittivity and Born charges with their ground state (62 atoms, 12 k-points, further k-points of its own for the field's response, spin-polarised): 9.7 min on 16 vCPUs (Intel Xeon).", "Together these used 50 vCPU-hours."]}}